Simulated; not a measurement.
{"formula": "C22H10F6", "space_group": "P2_1/c", "property": "relaxed structure and formation energy", "method": {"name": "r²SCAN+rVV10", "program": "dft", "known_error": "On molecular and organic crystals with hydrogen in our tests, none with a Hubbard U, it put 14 formation energies 0.1 eV per atom below their measured enthalpies, and made volumes 5% too small, on average. Its competing phases and elements may have used any of our builds. Put on one zero, their energies agreed within 0.13 meV per atom in nine of ten, but about one magnetic run in fifty ended in another state."}, "notes": ["A learned potential took the relaxation's first steps, and DFT finished it. No distortion of lower symmetry was looked for, except any that an order of spins or orbitals brings, so the crystal may be unstable against one.", "The hull is built from a list of measured and predicted phases of these elements, in the same method. Most of those were relaxed by a learned potential and then loosely by DFT, which in a few left the potential's cell as it was.", "The formation energy leaves out zero-point energy, which matters with so much hydrogen.", "The cohesive energy is relative to free atoms, and not to free molecules.", "An organic compound can lie far above the hull and still keep, since its bonds change only over high barriers.", "The groups are judged by their atoms' distances, and leave out bonds to metals.", "A label such as C1 counts that element's sites, in the structure's order.", "The formation energy is relative to graphite, H₂ molecules and F₂ molecules.", "Our list of phases has no other structure of this formula, so none was compared.", "In a crystal of molecules, the gap in r²SCAN+rVV10 was typically 35 to 45% narrower than by G₀W₀ in our tests."], "structure": {"cell": {"a": 6.7, "b": 13.105, "c": 9.045, "beta": 105.82}, "sites": [["C", "4e", 0.0178, 0.1046, 0.0238], ["C", "4e", 0.0775, 0.5663, 0.6212], ["C", "4e", 0.0963, 0.0382, 0.145], ["C", "4e", 0.2408, 0.5437, 0.1126], ["C", "4e", 0.2813, 0.0558, 0.6652], ["C", "4e", 0.3002, 0.6258, 0.2117], ["C", "4e", 0.3828, 0.075, 0.8198], ["C", "4e", 0.4065, 0.6105, 0.3663], ["C", "4e", 0.4226, 0.1762, 0.8793], ["C", "4e", 0.448, 0.5089, 0.4217], ["C", "4e", 0.4751, 0.6932, 0.4708], ["H", "4e", 0.1608, 0.5574, -0.0068], ["H", "4e", 0.2326, 0.1196, 0.5873], ["H", "4e", 0.265, 0.7029, 0.1697], ["H", "4e", 0.3691, 0.2397, 0.8018], ["H", "4e", 0.4438, 0.7294, 0.928], ["F", "4e", 0.0323, 0.205, 0.047], ["F", "4e", 0.1502, 0.6301, 0.7382], ["F", "4e", 0.1905, 0.0748, 0.2837]], "relaxed_in": "r²SCAN+rVV10", "before_relaxation": {"source": "a measured one from the Crystallography Open Database", "space_group": "P2_1/c", "cell": {"a": 6.882, "b": 13.238, "c": 9.206, "beta": 106.26}, "sites": [["C", "4e", 0.0152, 0.1033, 0.0208], ["C", "4e", 0.0781, 0.5639, 0.6203], ["C", "4e", 0.0942, 0.0392, 0.1413], ["C", "4e", 0.2426, 0.5416, 0.1179], ["C", "4e", 0.2818, 0.0564, 0.6707], ["C", "4e", 0.3027, 0.6233, 0.2145], ["C", "4e", 0.3825, 0.0749, 0.8229], ["C", "4e", 0.407, 0.6088, 0.3665], ["C", "4e", 0.423, 0.1752, 0.8834], ["C", "4e", 0.4478, 0.5085, 0.4224], ["C", "4e", 0.4763, 0.6913, 0.4701], ["H", "4e", 0.1739, 0.553, 0.0144], ["H", "4e", 0.24, 0.1115, 0.6031], ["H", "4e", 0.2724, 0.69, 0.1766], ["H", "4e", 0.3779, 0.2315, 0.8188], ["H", "4e", 0.4505, 0.7413, 0.9345], ["F", "4e", 0.0278, 0.2034, 0.0413], ["F", "4e", 0.1533, 0.626, 0.7375], ["F", "4e", 0.1864, 0.0774, 0.2778]]}}, "values": {"formation_energy_eV_per_atom": -0.29, "energy_above_hull_meV_per_atom": 274, "cohesive_energy_eV_per_atom": 5.51, "band_gap_eV": 2.56, "gap_is_direct": true, "least_direct_gap_eV": 2.56, "density_g_per_cm3": 1.69, "volume_Å3_per_atom": 10.05, "magnetic_order": "none", "covalent_groups_of_non_metals_per_formula_unit": {"C6F6": 1, "C16H10": 1}, "dimensions_of_bonding": 0, "is_polar": false, "nearest_neighbours_Å": {"C–H": 1.08, "C–F": 1.33, "C–C": 1.36}, "neighbours": {"C1, C2 and C3": "1 F at 1.33 Å and 2 C at 1.39 Å", "C4, C5, C6, C9 and C11": "1 H at 1.08 to 1.09 Å and 2 C at 1.36 to 1.43 Å (C–C–C 120 to 121°)", "C7, C8 and C10": "3 C at 1.40 to 1.43 Å", "H1, H2, H3, H4 and H5": "1 C at 1.08 to 1.09 Å", "F1, F2 and F3": "1 C at 1.33 Å"}, "lowest_mixture_of_other_formulas": [{"formula": "C", "share_of_atoms": 0.553}, {"formula": "HF", "space_group": "Cmc2_1", "share_of_atoms": 0.316, "formation_energy_eV_per_atom": -1.678, "structure_is_from": "our own calculations"}, {"formula": "CH4", "space_group": "I-43m", "share_of_atoms": 0.132, "formation_energy_eV_per_atom": -0.258, "structure_is_from": "the Materials Project"}], "energy_above_that_mixture_meV_per_atom": 274}, "measured": ["Measured at 110 K: a = 6.882 Å, b = 13.238 Å, c = 9.206 Å and β = 106.26° (Pang et al., Crystal Growth & Design, 2015; COD 4513629). The relaxed volume is 5.1% smaller. In the measured cell, the relaxed fractional coordinates put every atom but H within 0.07 Å of its measured place, and every H within 0.20 Å. A measured place of H is often rough, above all where it was found with X-rays, which hardly see H and put it too near the atom that it is bonded to."], "notes_on_the_results": {"notes": ["Its volume ends 5% smaller than in the measured structure from which it began. The calculation leaves out thermal and zero-point expansion.", "The strongest bonds, judged by their lengths, form separate C₁₆H₁₀ and C₆F₆ groups, and the shortest contact between those is H–F at 2.45 Å. Between atoms other than H it is C–C at 3.26 Å.", "No moments survive from a start with parallel spins.", "The band gap is direct, at Γ."]}, "run_times": {"relaxation_and_ground_state": ["The learned potential PET-MAD, first guess at the structure, which DFT may not use (76 atoms): 41 s on 4 vCPUs (Intel Xeon).", "r²SCAN+rVV10 single point (76 atoms, 12 k-points, spin-polarised): 12 s on 16 vCPUs (AMD EPYC).", "r²SCAN+rVV10 relaxation, 3 runs (76 atoms): from 9 s (12 k-points, 2 steps) to 20 s (12 k-points, 11 steps) on 16 vCPUs (AMD EPYC), summing to 40 s.", "r²SCAN+rVV10 single point with band energies, 2 runs (76 atoms, 12 k-points): 10 s (bands at 21 k-points) and 34 s (bands at 68 k-points) on 16 vCPUs.", "Together these used 28 vCPU-minutes."]}}